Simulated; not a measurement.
{"formula": "Sr2Ag5Zn5", "space_group": "Pmmm", "property": "electric field gradients and quadrupole couplings", "method": {"name": "r²SCAN", "program": "dft", "known_error": "In our tests on 74 crystals, 83 quadrupole couplings of various elements lay typically 10% from the measured ones, and within 25% four times in five, though small ones can be far off."}, "notes": ["The gradients are for atoms at rest. Vzz is the tensor's principal value of largest size. A coupling is the size of eQVzz/h, for the isotope's tabulated quadrupole moment Q (Stone, IAEA, INDC(NDS)-0833, 2021). A site's number counts its element's sites in the structure's order."], "caution": "Some of these results are doubtful; see the notes after them.", "structure": {"cell": {"a": 4.479, "b": 5.455, "c": 9.772}, "sites": [["Sr", "1a", 0, 0, 0], ["Sr", "1g", 0, 0.5, 0.5], ["Ag", "1d", 0.5, 0, 0.5], ["Ag", "2q", 0, 0, 0.3201], ["Ag", "2r", 0, 0.5, 0.1683], ["Zn", "1f", 0.5, 0.5, 0], ["Zn", "4v", 0.5, 0.2501, 0.2461]], "relaxed_in": "r²SCAN", "starting_structure": "a calculated one from the Alexandria database"}, "values": {"sites": {"Sr1": {"Vzz_1e21_V_per_m2": 4.23, "asymmetry": 0.11, "isotope": "87Sr", "quadrupole_coupling_size_MHz": 31.2, "highest_NQR_line_MHz": 5.2}, "Sr2": {"Vzz_1e21_V_per_m2": 4.44, "asymmetry": 0.04, "isotope": "87Sr", "quadrupole_coupling_size_MHz": 32.7, "highest_NQR_line_MHz": 5.45}, "Ag1": {"Vzz_1e21_V_per_m2": 8.64, "asymmetry": 0.17}, "Ag2": {"Vzz_1e21_V_per_m2": -6.52, "asymmetry": 0.58}, "Ag3": {"Vzz_1e21_V_per_m2": -6.22, "asymmetry": 0.3}, "Zn1": {"Vzz_1e21_V_per_m2": 3.75, "asymmetry": 0.62, "Vzz_axis": "along b", "isotope": "67Zn", "quadrupole_coupling_size_MHz": 11.1, "highest_NQR_line_MHz": 3.12}, "Zn2": {"Vzz_1e21_V_per_m2": 4.1, "asymmetry": 0.55, "Vzz_axis": "at 90° to its shortest bond (to Ag)", "isotope": "67Zn", "quadrupole_coupling_size_MHz": 12.1, "highest_NQR_line_MHz": 3.45}}}, "ground_state": {"method": "r²SCAN", "program": "dft", "energy_above_hull_meV_per_atom": 17, "magnetic_order": "none"}, "notes_on_the_results": {"notes": ["At Sr1, Sr2, Ag1, Ag2 and Ag3, a coarser mesh of k-points may change the gradient by up to a quarter, or by 0.04 × 10²¹ V/m² where it is small."]}, "run_times": {"this_property": ["r²SCAN single point with electric field gradients, 2 runs (12 atoms): 13 s (378 k-points) and 22 s (770 k-points) on 16 vCPUs (AMD EPYC)."]}}